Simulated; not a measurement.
{"formula": "VSbO4", "space_group": "Pnna", "property": "dielectric response", "method": {"name": "r²SCAN perturbation theory, at 0 K", "program": "dft", "known_error": "In our tests against measurements, in r²SCAN, electronic permittivities over 5, in transition metals' compounds, were typically 16% too high (12 crystals)."}, "notes": ["The indices and the reflectance, at normal incidence, hold well below the gap and above the vibrations, and the polarisability is by Clausius and Mossotti's relation. A single permittivity is a mean over directions, and the single index and the reflectance follow from the mean electronic permittivity. The principal indices are listed lowest first, and the birefringence is their spread.", "Tensors have x along a and y in the plane of a and b, and a Born tensor is that of the atom at its site's listed position, with a row for each direction of the field. An element's sites are numbered in the structure's order.", "The listed frequencies are harmonic, at Γ and transverse, with each degenerate set given once, and a negative one is imaginary. Stability away from Γ wasn't calculated.", "The values leave out spin–orbit coupling.", "The remaining notes are on the crystal's structure and ground state.", "The gap in r²SCAN is typically 20 to 30% too narrow, by our tests."], "caution": "Some of these results are doubtful; see the notes after them.", "structure": {"cell": {"a": 5.531, "b": 11.317, "c": 4.79}, "sites": [["V", "4d", 0.1555, 0.25, 0.25], ["Sb", "4c", 0.25, 0, 0.7019], ["O", "8e", 0.0789, 0.0986, 0.4105], ["O", "8e", 0.1602, 0.7021, 0.4982]], "relaxed_in": "r²SCAN", "starting_structure": "a guess, made by putting other elements into another crystal's structure, and relaxing or resizing it with learned potentials"}, "values": {"static_permittivity": null, "electronic_permittivity": 6.39, "ionic_permittivity": null, "refractive_index": 2.53, "principal_refractive_indices": [2.402, 2.552, 2.625], "birefringence": 0.224, "reflectance_below_the_gap": 0.188, "electronic_polarisability_Å3_per_formula_unit": 11.5, "static_permittivity_tensor": null, "electronic_permittivity_tensor": [[5.77, 0, 0], [0, 6.89, 0], [0, 0, 6.51]], "born_charges_e": [{"site": "V", "mean": 5.87, "tensor": [[4.55, 0, 0], [0, 6.09, -0.48], [0, 0.3, 6.97]]}, {"site": "Sb", "mean": 4.38, "tensor": [[4.54, 0.16, 0], [0.68, 4.74, 0], [0, 0, 3.86]]}, {"site": "O1", "mean": -2.75, "tensor": [[-2.43, -0.48, -0.9], [-0.71, -3.7, 1.49], [-0.44, 1.14, -2.11]]}, {"site": "O2", "mean": -2.38, "tensor": [[-2.12, -0.49, 1.44], [-0.43, -1.71, 0.84], [1.98, 0.81, -3.31]]}], "infrared_active_frequencies_cm-1": [-15, 96, 116, 147, 154, 156, 191, 198, 221, 276, 282, 324, 331, 360, 383, 401, 402, 425, 456, 508, 572, 662, 712, 809, 869], "permittivity_that_each_adds": null, "other_optical_frequencies_cm-1": [56, 80, 89, 106, 114, 119, 153, 156, 185, 192, 194, 209, 233, 233, 248, 254, 276, 293, 306, 324, 324, 334, 337, 382, 384, 388, 430, 430, 433, 462, 471, 471, 486, 553, 582, 599, 643, 693, 706, 720, 811, 901, 950, 951], "highest_polar_longitudinal_frequency_cm-1": 896}, "ground_state": {"method": "r²SCAN", "program": "dft", "energy_above_hull_meV_per_atom": 22, "magnetic_order": "none"}, "notes_on_the_results": {"notes": ["The static permittivity is too unsure to count as a result. A polar vibration, at 15i cm⁻¹, is too near zero to tell whether the crystal would distort, since for such a vibration a real frequency under 26 cm⁻¹ can't be told from an imaginary one. From the electrons and the real vibrations alone, the static permittivity would be 17.3 along a, 44.2 along b and 20.0 along c, with a mean of 27.2. That leaves out a polar vibration that came out imaginary or at zero, so a real crystal's value may be far higher for a field along that vibration's dipole.", "The lowest optical vibration's kinetic energy is 56% O and 42% Sb, and the highest one's 86% O and 14% V.", "By site, the lowest vibration's kinetic energy is 51% O2 and 42% Sb.", "The structure's symmetry forbids piezoelectricity.", "The remaining notes are on the crystal's structure and ground state.", "The crystal lies 22 meV per atom above another structure of this formula, one from the Materials Project in space group I4_1md."]}, "run_times": {"this_property": ["r²SCAN DFPT Γ-point phonons, permittivity and Born charges with their ground state (24 atoms, 48 k-points, further k-points of its own for the field's response): 43 s on 16 vCPUs (AMD EPYC).", "r²SCAN DFPT Γ-point phonons with their ground state (24 atoms, 210 k-points): 5.0 min on 16 vCPUs (Intel Xeon).", "Together these used 91 vCPU-minutes."]}}